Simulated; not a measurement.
{"formula": "LaNb3O9", "space_group": "C2/m", "property": "surface energy and band edges", "of": {"face": "(0 0 1)", "termination": "half a plane of O, with Nb at 1.85 Å beneath it as cut"}, "method": {"name": "r²SCAN on a slab", "program": "dft"}, "notes": ["The cut leaves half of one plane on each side, and a face that ends in a whole plane can have very different values.", "The cut breaks 6.5 Nb–O (1.91 to 1.96 Å) bonds per nm², for the two new faces together.", "The slab is bare and stoichiometric. A learned potential (PET-OMat) chose its cut and starting positions, from which r²SCAN relaxed it, with its middle held.", "The remaining notes are on the crystal's structure and ground state.", "The gap in r²SCAN is typically 20 to 30% too narrow, by our tests."], "caution": "Some of these results are doubtful; see the notes after them.", "values": {"surface_energy_J_per_m2": null, "ionisation_energy_eV": null, "electron_affinity_eV": null}, "structure": {"cell": {"a": 16.696, "b": 5.537, "c": 9.747, "beta": 125.32}, "sites": [["La", "4i", 0.1695, 0, 0.0001], ["Nb", "4i", 0.0885, 0, 0.2489], ["Nb", "4i", 0.2412, 0, 0.7294], ["Nb", "4i", 0.4287, 0, 0.2601], ["O", "2a", 0, 0, 0], ["O", "2d", 0, 0.5, 0.5], ["O", "4i", 0.166, 0, 0.4947], ["O", "4i", 0.324, 0, 0.0041], ["O", "8j", 0.0093, 0.2386, 0.7679], ["O", "8j", 0.1641, 0.2432, 0.2298], ["O", "8j", 0.1734, 0.2488, 0.768]], "relaxed_in": "r²SCAN", "starting_structure": "a calculated one from the Materials Project", "slab": {"atoms": 156, "thickness_A": 23.9, "surface_cell": {"a": 8.79, "b": 11.07, "gamma": 71.7}}}, "ground_state": {"method": "r²SCAN", "program": "dft", "energy_above_hull_meV_per_atom": 26, "magnetic_order": "none"}, "notes_on_the_results": {"notes": ["More than 3.5 Å below the face, neighbouring atoms move 0.6 Å against each other as the slab relaxes, so it may no longer be a piece of this crystal. So its figures are unreliable, and none is given as a value.", "The remaining notes are on the crystal's structure and ground state.", "The crystal lies 26 meV per atom above another structure of this formula, one from Alexandria in space group P2_1/m."], "on_the_method": {"known_error": "None applies, since it gives no value."}}, "run_times": {"this_property": ["The learned potential PET-OMat, first guess at the structure, which DFT may not use (26 atoms): 12 s on 4 vCPUs (AMD EPYC).", "The learned potential PET-OMat, screening and relaxations of candidate slabs, 4 runs (at most 128 atoms): from 2.5 min (1 face) to 17 min (16 faces) on 16 vCPUs (AMD EPYC), summing to 26 min.", "r²SCAN relaxation in a fixed cell, 3 runs (4 k-points, cell with vacuum): from 64 s (78 atoms, 14 steps) to 2.6 min (104 atoms, 10 steps) on 16 vCPUs, summing to 5.4 min.", "r²SCAN single point, 5 runs: from 13 s (26 atoms, 45 k-points) to 92 s (104 atoms, 6 k-points, cell with vacuum) on 4 vCPUs, summing to 3.9 min.", "r²SCAN single point (78 atoms, 9 k-points, cell with vacuum): 2.0 min on 16 vCPUs (Intel Xeon).", "r²SCAN relaxation in a fixed cell, 4 runs (4 k-points, cell with vacuum): from 2.2 min (104 atoms, 8 steps) to 5.7 min (156 atoms, 15 steps) on 16 vCPUs (Intel Xeon), summing to 13 min.", "r²SCAN single point, 6 runs (cell with vacuum): from 36 s (78 atoms, 4 k-points) to 2.4 min (130 atoms, 9 k-points) on 16 vCPUs (Intel Xeon), summing to 8.9 min.", "r²SCAN single point with band energies, 3 runs (cell with vacuum): from 3.5 min (104 atoms, 9 k-points, bands at 20 k-points) to 5.7 min (130 atoms, 9 k-points, bands at 20 k-points) on 16 vCPUs (Intel Xeon), summing to 15 min.", "r²SCAN single point with band energies, 2 runs (26 atoms, bands at 1 k-point): 20 s (36 k-points) and 20 s (30 k-points) on 4 vCPUs (Intel Xeon).", "HSE06 single point with band energies (26 atoms, 36 k-points, bands at 4 k-points): 97 s on 16 vCPUs (Intel Xeon).", "HSE06 single point (78 atoms, 4 k-points, cell with vacuum): 95 s on 16 vCPUs (AMD EPYC).", "Together these used 20 vCPU-hours.", "These runs were for 4 cuts of its faces together."]}}